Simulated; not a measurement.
{"formula": "CaLa2Mg", "space_group": "Immm", "property": "plasma frequency and Fermi velocity", "method": {"name": "r²SCAN", "program": "The DFT code and BoltzTraP2 26.3.1", "known_error": "In our tests on 28 metals, its plasma frequencies missed the measured ones by 13% in the median and were mostly too high, most of all in the magnets Fe and FeSn, at 1.7 and 2.6 times the measured."}, "notes": ["BoltzTraP2 interpolated the bands from 4847 irreducible k-points. The sums over the Fermi surface are at 300 K, without spin–orbit coupling. The plasma frequency is Drude's, unscreened. All electrons are taken to have one mean free path λ, which isn't calculated. Correlations that make electrons heavier are left out."], "values": {"plasma_frequency_eV": 2.86, "rms_fermi_velocity_1e5_m_per_s": 3.56, "resistivity_times_mean_free_path_1e-16_ohm_m2": 22.9, "lowest_plasma_frequency_eV": 2.48, "highest_plasma_frequency_eV": 3.46, "resistivity_times_mean_free_path_along_best_axis_1e-16_ohm_m2": 17.1, "resistivity_times_mean_free_path_along_worst_axis_1e-16_ohm_m2": 27.9}, "structure": {"cell": {"a": 3.87, "b": 5.684, "c": 12.675}, "sites": [["Ca", "2a", 0, 0, 0], ["La", "4j", 0.5, 0, 0.2807], ["Mg", "2c", 0.5, 0.5, 0]], "relaxed_in": "r²SCAN", "starting_structure": "a calculated one from the Alexandria database"}, "ground_state": {"method": "r²SCAN", "program": "dft", "energy_above_hull_meV_per_atom": 53, "magnetic_order": "none"}, "notes_on_the_results": {"notes": ["The plasma frequency is 3.46 eV along a, 2.53 along c and 2.48 along b, with a root mean square of 2.86. On their own k-mesh, these sums have 0.86 states per eV and atom at the Fermi level.", "The resistivity times λ is 17.1 × 10⁻¹⁶ Ω m² along a, 27.3 along c and 27.9 along b, with a harmonic mean of 22.9."]}, "run_times": {"this_property": ["r²SCAN single point with band energies, 6 runs (4 atoms, 320 k-points): from 17 s (bands at 100 k-points) to 58 s (bands at 320 k-points) on 4 vCPUs (Intel Xeon), summing to 4.1 min.", "r²SCAN single point with band energies, 4 runs (4 atoms, 320 k-points): from 11 s (bands at 2,424 k-points) to 20 s (bands at 639 k-points) on 16 vCPUs, summing to 65 s.", "BoltzTraP2, band interpolation and Boltzmann transport, 4 runs (4 atoms, 4 bands): from 3 s (100 irreducible k-points) to 12 s (1,737 irreducible k-points) on 4 vCPUs (Intel Xeon), summing to 24 s.", "BoltzTraP2, band interpolation and Boltzmann transport (4 atoms, 4 bands, 4,847 irreducible k-points): 1.9 min on 32 vCPUs (AMD EPYC).", "Together these used 94 vCPU-minutes."]}}